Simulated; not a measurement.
{"formula": "NiIrO4", "space_group": "I4_1md", "property": "magnetocrystalline anisotropy and orbital moments", "method": {"name": "r²SCAN with spin–orbit coupling, by second variation with a local stand-in for r²SCAN's exchange–correlation kernel in the spins' response", "program": "dft", "known_error": "On 20 ferromagnetic metals in our tests, given their measured structures and orders, it had the measured easy direction for 15 and the anisotropy constant within a factor of two for 10, but another order can reverse its sign."}, "notes": ["The finest k-mesh has 2,744 points, with 77 empty bands and a smearing of 0.1 eV.", "An element's sites are numbered as they come in the structure.", "The remaining notes are on the crystal's structure and ground state.", "r²SCAN+U can choose the wrong magnetic order, or give one to a crystal that really has none."], "caution": "The crystal's structure or ground state is in some doubt; see the notes after the results.", "structure": {"cell": {"a": 6.277, "c": 6.155}, "sites": [["Ni", "4a", 0, 0, 0], ["Ir", "4a", 0, 0, 0.4867], ["O", "8b", 0, 0.1966, 0.2486], ["O", "8b", 0, 0.1964, 0.736]], "relaxed_in": "r²SCAN+U (U = 2.4 eV on Ni)", "starting_structure": "a calculated one from the Alexandria database"}, "values": {"anisotropy_constant_MJ_per_m3": null}, "ground_state": {"method": "r²SCAN+U", "program": "dft", "energy_above_hull_meV_per_atom": 14, "magnetic_order": "ferromagnetic"}, "notes_on_the_results": {"notes": ["None of the figures below is given as a value, since it is an oxide or a halide that comes out as a metal, which is often false and then spoils the anisotropy.", "Spin–orbit coupling is added to the collinear state by second variation. In r²SCAN the spin moments within atomic spheres are Ni 1.17, Ir −0.09 μB. This calculation leaves out the U, so its moments and gap differ from the ground state's. The net spin moment gives μ₀M = 0.21 T.", "The easy axis comes out as c. Spins at right angles to it, along a, cost 0.127 meV per magnetic atom more, so K = 0.335 MJ/m³, to within about 0.144 from the k-points and their smearing.", "Orbital moments within atomic spheres, in second variation, with the spins along c and then along a, and positive where parallel to the atom's spin: Ni 0.061 and 0.063; Ir 0.007 and 0.002; O2 0.000 and −0.003 μB.", "The remaining notes are on the crystal's structure and ground state.", "The crystal lies 14 meV per atom above another structure of this formula, one from OQMD in space group Cmmm.", "The crystal comes out as a metal with its U, which suits insulators: a U favours moments, and an order of charges or orbitals that would open a gap can be missed."]}, "run_times": {"this_property": ["r²SCAN single point with force-theorem magnetic anisotropy, 2 runs (12 atoms, 7×7×7 k-mesh, spin-polarised): 44 s and 1.8 min (14×14×14 k-mesh for the non-self-consistent bands) on 16 vCPUs (AMD EPYC).", "pymatgen, Ewald sums of magnetic dipoles: 1 s on 4 vCPUs (Intel Xeon).", "Together these used 41 vCPU-minutes."]}}